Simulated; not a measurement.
{"formula": "Cu2FeO4", "space_group": "Pm", "property": "orbital make-up of the electronic states", "method": {"name": "r²SCAN+U (U = 3 eV on Cu and 2.5 eV on Fe), with Löwdin's projections of the states", "program": "our DFT code", "known_error": "In our tests on eleven compounds of Cr to Ni, VASP's U, which acts on other orbitals than our DFT code's, gave the d states 1 to 9 points more of the valence edge, in one made the lowest empty state another band's, and moved the d states' centre up by up to 0.4 eV and the anion's p down by up to 0.6 in the five where those were compared, while another choice of orbitals often changes a share by 10 to 60% of itself."}, "notes": ["Our DFT code projects the states on free atoms' orbitals, made orthogonal by Löwdin's method, and our own script averages over energy, so counts and shares are approximate.", "A shell's centre is the mean energy of the middle 80% of its filled states, over all its element's atoms, and its marks are the means around their 10% and 90% points. Its count includes its share of the bonds, so a formally empty shell has one too.", "What a shell has below the lowest energy that is counted, as in the 2s bands of N, O and F, is left out, so its count can be short.", "Energies are from the valence-band top, and states are counted down to −12 eV. A shell may have gaps between its marks, so its centre is a mean and needn't be a level. Weight in a distant band can pull a mark far out, and the centre too.", "The U lowers the filled states of the shell that it acts on and raises the empty ones, so these figures depend on its size.", "The shares of the highest filled and the lowest empty state are means over any states that are degenerate with them. Those within 0.3 eV can differ, since a flatter band nearby can outweigh that state.", "The rest of the states lies in shells that aren't named, such as most elements' outer s, or in no orbital, as between the atoms. Most metals' empty p shells aren't projected on, so their neighbours' counts and shares take in part of that weight.", "The remaining notes are on the crystal's structure and ground state.", "In our tests on ten oxides and oxychlorides of divalent Cu, the gap in r²SCAN with a U missed measured ones by 0.4 eV on average, and was from 1.0 too narrow to 0.4 too wide.", "r²SCAN+U can choose the wrong magnetic order, or give one to a crystal that really has none.", "Where Cu is beyond divalent, the gap and the moments can be false: r²SCAN with a U gave both to LaCuO₃, whose films are paramagnetic metals (Wang et al., arXiv:2504.07369, 2025).", "With a U, an order of the d orbitals can distort a crystal far more than it really does."], "caution": "The crystal's structure or ground state is in some doubt; see the notes after the results.", "values": {"filled_shells": {"Cu 3d": {"electrons_per_atom": 9.1, "centre_eV": -4.26, "lower_mark_eV": -6.4, "upper_mark_eV": -1.8}, "Fe 3d": {"electrons_per_atom": 5.6, "centre_eV": -5.89, "lower_mark_eV": -7.3, "upper_mark_eV": -2.0}, "O 2p": {"electrons_per_atom": 5.1, "centre_eV": -3.26, "lower_mark_eV": -6.4, "upper_mark_eV": -0.8}}, "shares_within_0.3_eV_of_the_valence_band_top_percent": {"O 2p": 71, "Fe 3d": 14, "Cu 3d": 12, "the rest": 3}, "shares_within_0.3_eV_of_the_conduction_band_bottom_percent": {"Cu 3d": 49, "O 2p": 43, "Fe 3d": 3, "the rest": 5}, "shares_of_the_highest_filled_state_percent": {"O 2p": 72, "Fe 3d": 14, "Cu 3d": 12, "the rest": 2}, "shares_of_the_lowest_empty_state_percent": {"Cu 3d": 53, "O 2p": 38, "Fe 3d": 2, "the rest": 6}}, "structure": {"cell": {"a": 6.071, "b": 6.135, "c": 7.694, "beta": 90.15}, "sites": [["Cu", "1a", 0, 0, 0], ["Cu", "1a", 0.4961, 0, 0.7704], ["Cu", "1b", 0.0033, 0.5, 0.2733], ["Cu", "1b", 0.5059, 0.5, 0.4854], ["Cu", "2c", 0.5017, 0.2497, 0.1358], ["Cu", "2c", 0.9971, 0.2516, 0.638], ["Fe", "1a", 0.2455, 0, 0.3858], ["Fe", "1a", 0.7496, 0, 0.3852], ["Fe", "1b", 0.2471, 0.5, 0.8834], ["Fe", "1b", 0.7473, 0.5, 0.8868], ["O", "1a", 0.2143, 0, 0.6439], ["O", "1a", 0.2837, 0, 0.1292], ["O", "1a", 0.7174, 0, 0.1255], ["O", "1a", 0.7839, 0, 0.6459], ["O", "1b", 0.2135, 0.5, 0.6274], ["O", "1b", 0.2851, 0.5, 0.1445], ["O", "1b", 0.7172, 0.5, 0.1485], ["O", "1b", 0.778, 0.5, 0.6265], ["O", "2c", 0.4969, 0.2124, 0.393], ["O", "2c", 0.4982, 0.2838, 0.8803], ["O", "2c", 0.9981, 0.2155, 0.3803], ["O", "2c", 0.9984, 0.2839, 0.8945]], "relaxed_in": "r²SCAN+U (U = 3 eV on Cu and 2.5 eV on Fe)", "starting_structure": "a calculated one, made by putting other elements into a structure from the Materials Project or the Crystallography Open Database and relaxing it with the learned potential PET-OMat"}, "ground_state": {"method": "r²SCAN+U", "program": "our DFT code", "energy_above_hull_meV_per_atom": 110, "magnetic_order": "antiferromagnetic"}, "notes_on_the_results": {"notes": ["The remaining notes are on the crystal's structure and ground state.", "The crystal's structure is within 0.1 Å of space group Imma.", "The crystal's relaxation began in space group Imma with 14 atoms in the primitive cell, and didn't keep that symmetry.", "Another structure of this formula, one from Alexandria in space group I4_1/amd, lies 11 meV per atom below the crystal.", "The electrons with a U may settle in several states, and this is the lowest that a search found in this cell."]}, "run_times": {"this_property": ["Our DFT code, r²SCAN+U single point with density of states (56 atoms, 45 k-points, 324-point k-mesh for the density of states, spin-polarised): 16 min on 16 vCPUs (AMD EPYC)."]}}